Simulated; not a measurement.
{"property": "XPS core-level shifts at a defect", "host": "α-Al₂O₃", "formula": "Al2O3", "space_group": "R-3c", "defect": "C on a site of Al next to Ga on a site of Al", "symbol": "C_Al–Ga_Al(+1)", "charge": 1, "series": ["Core-level shifts of C in α-Al₂O₃", "Core-level shifts of Ga in α-Al₂O₃", "Core-level shifts of the host's atoms around a guest on a site of Al next to Ga on a site of Al in α-Al₂O₃"], "method": "Every value is calculated by DFT, and not measured, in the plane-wave PAW program VASP 6.6.1. The cell has 190 sites, on a lattice from r²SCAN in our DFT code, with one mean-value k-point, a cutoff of 410 eV, a finer grid for the density than usual and the PAW files Al_GW, C, Ga_d_GW and O. The start is the lowest state of this charge in an earlier search of many sites, shapes and spins, in r²SCAN and HSE06. Its relaxation is in the meta-GGA r²SCAN, as a closed shell. That state's bonds, charges and core levels are used to choose at most three atoms, within 5.5 Å of the defect. On that structure, r²SCAN, the screened hybrid HSE06 and the GGA PBEsol give each one's binding energy as the difference of two total energies (ΔSCF), without and with a whole core hole. Its electron leaves the cell, the valence electrons relax, and the atoms and the other core electrons are held. The hole has no spin, and there is no spin–orbit coupling. Such an energy holds a constant of the PAW file, so only its shift is given, from a reference in the same supercell. Our own code aligns each cell with the perfect one by its far atoms' core levels, and takes out the potential of a charged defect's images, as Kumagai and Oba's point charges (Phys. Rev. B 89, 195205) in the crystal's calculated static permittivity. Bader charges are from critic2, with the smooth valence density summed in the whole density's basins, so they can differ from all-electron ones. The warm-ups start from neutral atoms' density, which in a charged cell draws a harmless warning from VASP's mixer (BRMIX).", "definitions": "A positive shift is to a higher binding energy. It's that between two peaks of one sample, with one Fermi level, in the limit of few defects. A defect that moves the Fermi level also moves all the peaks together, which isn't counted. A charged defect's own potential is counted, with no screening by free carriers or by a nearby defect of the other sign. The initial-state part is from the Kohn–Sham core level in the ground state, and the screening part is the rest, which is negative where the electrons screen the hole better than at the reference. The final state is the one that an SCF with a closed shell reached, and there are no satellites, widths or intensities. Few atoms lie beside a dilute defect, so a shift doesn't show that its peak could be seen. A small v is a vacancy.", "lab_check": "This method missed its lab check, whose mark was a mean miss of 25%. On 36 shifts of a host's atom with one or two known bonds changed, r²SCAN's mean miss was 0.63 eV, or 56% of the measured shifts' mean size (59% in HSE06 and 52% in PBEsol). Of the 34 that were measured at 0.3 eV or more, it gave 33 the right sign and 1 almost no shift, but it gave the smaller shift of Si–H in silicon the wrong sign. All are lines of O, C, Si, Ge or As, so no metal's line was checked, and none was measured at a lone defect in a bulk crystal. They are of the same bond at a surface, at an interface or in a film, where its strain, screening and charge differ. Our shift was too large in 13 of the 14 where our defect was charged (mostly O–H), and too small in 15 of the 22 where it was neutral. On 6 shifts between two forms of a guest, mostly in heavily doped or implanted samples, r²SCAN's mean miss was 2.55 eV (89%), with every sign right. Most of that miss is from two shifts in SiO₂ between forms of opposite charge, which it made about 2.5 times too large.", "known_error": "In our tests in r²SCAN, a cell about twice as large moved 35 shifts at 16 charged defects by a mean 0.02 eV (1.5% of their mean size) and at most 0.08, and 12 shifts at 6 neutral ones by a mean 0.04 eV (6%) and at most 0.15, at a deep defect in silicon. A cutoff of 600 eV with harder PAW files for the light elements moved 20 shifts by a mean 0.01 eV (0.7%). Like atoms' core levels in the perfect cells differ by up to 0.04 eV, and mostly by under 0.01, so a shift of under 0.1 eV means little. Searching 61 defects again, with three times the random moves, found a lower state at 7 of their 183 stable charges (4%).", "lines": [{"line": "C 1s", "atom": "C1", "which": "the defect's own C", "neighbours_in_r²SCAN": "3 O at 1.30 Å", "Bader_charge_in_r²SCAN_e": 2.35, "against": "the line of C_Al(+1) in the same crystal", "note": "With the hole the lowest empty level lies only 0.17 eV in r²SCAN and 0.13 eV in PBEsol above the highest filled one, at this k-point. So some charge may have fallen towards that hole, or another final state may lie close by, and this shift is less sure. With the hole in the reference the lowest empty level lies only 0.16 eV in r²SCAN and 0.13 eV in PBEsol above the highest filled one, at this k-point. So some charge may have fallen towards that hole, or another final state may lie close by, and this shift is less sure.", "shift_eV": {"r²SCAN": -0.03, "HSE06": -0.03, "PBEsol": -0.03}, "agreement_between_methods": "The three methods agree that it's within 0.1 eV of zero. They span 0.00 eV.", "parts_in_r²SCAN_eV": {"initial_state": -0.04, "screening": 0.01}, "alignment_and_images_included_in_r²SCAN_eV": -0.01, "reference_sites_in_r²SCAN": [{"neighbours": "3 O at 1.30 Å", "Bader_charge_e": 2.35}]}, {"line": "Ga 2p", "atom": "Ga2", "which": "the defect's own Ga", "neighbours_in_r²SCAN": "6 O at 1.81 to 2.35 Å", "Bader_charge_in_r²SCAN_e": 1.98, "against": "the line of Ga_Al(0) in the same crystal", "shift_eV": {"r²SCAN": 0.38, "HSE06": 0.38, "PBEsol": 0.37}, "agreement_between_methods": "The three methods agree on the sign. They span 0.01 eV, or 3% of their mean size.", "parts_in_r²SCAN_eV": {"initial_state": 0.4, "screening": -0.02}, "alignment_and_images_included_in_r²SCAN_eV": 0.28, "reference_sites_in_r²SCAN": [{"neighbours": "6 O at 1.90 to 2.05 Å", "Bader_charge_e": 1.98}]}, {"line": "O 1s", "atom": "O3", "which": "the O whose bonds the defect changes most, or one of several such, which is on or near a site of its own, 1.3 Å from the nearest part of the defect", "neighbours_in_r²SCAN": "1 C at 1.30 Å and 1 Al at 2.00 Å", "Bader_charge_in_r²SCAN_e": -1.37, "against": "the line of O in the perfect crystal", "shift_eV": {"r²SCAN": 2.78, "HSE06": 2.8, "PBEsol": 2.62}, "agreement_between_methods": "The three methods agree on the sign. They span 0.18 eV, or 7% of their mean size.", "parts_in_r²SCAN_eV": {"initial_state": 2.9, "screening": -0.12}, "alignment_and_images_included_in_r²SCAN_eV": 0.29, "reference_sites_in_r²SCAN": [{"neighbours": "4 Al at 1.86 to 1.97 Å", "Bader_charge_e": -1.68}]}], "structure_in_r²SCAN": {"shape": "One C lies 0.88 Å from a 6-fold site of Al, with 3 O at 1.30 Å. One Ga lies on a 6-fold site of Al, with 6 O at 1.81 to 2.35 Å. Those two atoms are 3.12 Å apart.", "largest_force_eV_per_Å": 0.01, "nearest_and_most_shifted_atoms": {"columns": "atom, x, y and z (Å from the defect's middle), Bader charge (e), and initial-state shift (eV; Al 2p, C 1s, Ga 2p and O 1s) from its own site in the perfect crystal, or for one of the defect's own atoms from its reference", "rows": ["C1 0.034 -1.363 0.757 +2.35 -0.04", "Ga2 -0.033 1.363 -0.757 +1.98 +0.40", "O3 0.681 -0.240 0.804 -1.37 +2.90", "O4 -1.269 -1.365 0.781 -1.39 +2.92", "O5 0.689 -2.489 0.775 -1.39 +2.91", "O6 -0.767 -0.078 -1.562 -1.50 -0.54", "O7 -0.941 2.850 -1.465 -1.57 +0.50", "O8 1.735 1.474 -1.428 -1.56 +0.56", "O9 -1.424 1.405 0.765 -1.61 +0.58", "O10 0.771 2.576 0.764 -1.61 +0.62", "O11 -0.728 -2.837 2.918 -1.68 +0.56", "O12 1.703 -1.273 2.923 -1.68 +0.56", "O13 -0.873 0.050 2.924 -1.68 +0.55", "O14 1.581 -1.364 -1.554 -1.65 -0.86", "O15 -0.754 -2.702 -1.558 -1.65 -0.92", "Al16 -2.362 2.787 -0.128 +2.52 +0.34", "Al17 -0.037 -4.152 1.624 +2.52 +0.72", "Al18 2.492 -0.015 1.628 +2.52 +0.75", "Al19 -2.361 0.105 1.634 +2.52 +0.72"]}, "references": {"C_Al(+1)": "One C lies 0.86 Å from a 6-fold site of Al, with 3 O at 1.30 Å.", "Ga_Al(0)": "One Ga lies on a 6-fold site of Al, with 6 O at 1.90 to 2.05 Å."}, "primitive_cell_Å": ["-4.7596 0.0000 0.0000", "2.3798 -4.1219 0.0000", "-2.3798 1.3740 4.3321"], "supercell_matrix": [[-2, -3, -1], [0, 2, -1], [3, 0, -1]], "nearest_image_Å": 12.7}, "run_times": ["r²SCAN relaxation in VASP, with core levels and a triplet's single point, 3 runs (190 atoms): 518 to 1,253 s each on 16 vCPUs (AMD EPYC, Intel Xeon).", "r²SCAN relaxation of the perfect cell in VASP, with core levels (190 atoms): 185 s on 16 vCPUs (Intel Xeon).", "r²SCAN single point in VASP, and its Bader charges in critic2, 4 runs (190 atoms): 329 to 488 s each on 16 vCPUs (AMD EPYC, Intel Xeon).", "r²SCAN single points without a core hole and with each, in VASP, from a semilocal warm-up, 4 runs (190 atoms): 357 to 976 s each on 16 vCPUs (AMD EPYC, Intel Xeon).", "HSE06 single point without a core hole, in VASP, from a semilocal warm-up, 4 runs (190 atoms): 898 to 1,400 s each on 16 vCPUs (AMD EPYC, Intel Xeon).", "HSE06 single point with a core hole, in VASP, from a semilocal warm-up, 6 runs (190 atoms): 854 to 1,361 s each on 16 vCPUs (AMD EPYC, Intel Xeon).", "PBEsol single points without a core hole and with each, in VASP, from a semilocal warm-up, 4 runs (190 atoms): 243 to 413 s each on 16 vCPUs (AMD EPYC, Intel Xeon).", "PBEsol single point without a core hole, in VASP, from a semilocal warm-up (190 atoms): 137 s on 16 vCPUs (AMD EPYC)."]}